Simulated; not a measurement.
{"formula": "C10H8Dy2N4O14S", "space_group": "C2/c", "property": "point defect", "of": {"defect": "N vacancy", "site": ["N", "8f", 0.1054, 0.2897, 0.1134]}, "method": {"name": "r²SCAN+rVV10 supercell at one k-point, searched from several starting structures in PBEsol, corrected for its size, and set against HSE06's band edges", "program": "VASP 6.6.1, with our DFT code for the band edges and the permittivity, and pydefect 0.10.1 for the correction", "known_error": "Seven anion vacancies' levels were 0.6 eV from measured ones on average; formation energies were 0.5 eV off for Schottky and Frenkel pairs, nearly all in halides, and a like calculation of neutral oxygen vacancies was 0.8 eV off."}, "notes": ["Charges from +3 to −1 were calculated, in a supercell of 156 atoms whose images lie 11.0 Å apart. There, at one mean-value k-point, away from Γ, VASP relaxed 16 defect structures with PBEsol, and then, with r²SCAN+rVV10, the best at each charge that the defect held. A relaxation stops, often at its first step in the second functional, once it is predicted to gain under 4 meV more in the first or 8 meV in the second, and that gain is counted. One that runs out of steps may have up to 50 meV left. The size correction (after Kumagai and Oba) uses a static permittivity of 4.7 to 6.1 by axis.", "The remaining notes are on the crystal's structure and ground state.", "Dy is calculated as trivalent, with its 4f electrons held in the core, so their moment and levels are left out. Its PAW file is pslibrary's, regenerated with an added f projector that was set by agreement with VASP.", "The gap in r²SCAN+rVV10 is usually too narrow, but the 4f levels that are left out, above all Pr's and Tb's, can really lie inside a wide gap, and make the real one narrower still."], "caution": "Some of these results are doubtful; see the notes after them.", "structure": {"cell": {"a": 20.935, "b": 6.584, "c": 12.869, "beta": 108.91}, "sites": [["Dy", "8f", 0.1474, 0.0662, 0.2858], ["C", "8f", 0.0823, 0.4764, 0.0876], ["C", "8f", 0.1261, 0.3894, 0.9596], ["C", "8f", 0.1322, 0.2323, 0.0337], ["C", "8f", 0.1543, 0.4241, 0.8696], ["C", "8f", 0.1646, 0.0318, 0.0446], ["O", "8f", 0.0413, 0.1101, 0.6999], ["O", "8f", 0.0493, 0.1426, 0.333], ["O", "8f", 0.1599, 0.3958, 0.3424], ["O", "8f", 0.173, 0.2744, 0.8255], ["O", "8f", 0.169, 0.0627, 0.633], ["O", "8f", 0.186, 0.041, 0.4728], ["O", "8f", 0.2385, 0.4012, 0.6809], ["N", "8f", 0.0939, 0.4591, 0.4961], ["N", "8f", 0.1054, 0.2897, 0.1134], ["H", "8f", 0.058, 0.4297, 0.6327], ["H", "8f", 0.0795, 0.3244, 0.4563], ["H", "8f", 0.2203, 0.4089, 0.7416], ["H", "8f", 0.2154, 0.2785, 0.6426], ["S", "4e", 0, 0.013, 0.25]], "relaxed_in": "r²SCAN+rVV10", "starting_structure": "a measured one from the Crystallography Open Database"}, "values": {"host_band_gap_eV": 4.52, "stable_charges": [1, 0, -1], "transition_levels": [{"charges": "+1/0", "above_valence_band_eV": 0.94, "below_conduction_band_eV": 3.57}, {"charges": "0/-1", "above_valence_band_eV": 3.37, "below_conduction_band_eV": 1.15}], "formation_energy_with_fermi_level_at_valence_band_top_eV": {"+1": 2.6, "0": 3.54, "-1": 6.92}, "formation_energy_with_fermi_level_in_mid_gap_eV": 3.54, "growth_for_these_energies": {"chemical_potentials_from_elements_at_0_K_eV": {"N": 0.0}, "in_equilibrium_with": ["the phases into which the crystal would decompose, in its place", "elemental C", "elemental S", "solid C₃H₃O₃N₃ from the Materials Project", "solid (NH₄)₂SO₄ from the Materials Project"]}, "unpaired_electrons": {"+1": 0, "0": 1, "-1": 0}, "capture_of_a_carrier": {"charge_before": -1, "captures": "hole", "zero_phonon_line_eV": 3.37, "relaxation_energy_eV": 0.86, "mean_phonon_energy_meV": 136, "huang_rhys_factor": null, "classical_barrier_to_nonradiative_capture_eV": 1.83, "emission_peak_if_radiative_eV": 2.51, "emission_width_at_300_K_eV": 0.81}}, "ground_state": {"method": "r²SCAN+rVV10", "program": "our DFT code", "energy_above_hull_meV_per_atom": 103, "magnetic_order_without_4f_moments": "none"}, "notes_on_the_results": {"notes": ["Aligned by the mean electrostatic potential, HSE06's valence-band top lies 0.44 eV below r²SCAN+rVV10's, and its conduction-band bottom 0.43 eV above r²SCAN+rVV10's, whose gap is 3.65 eV with the supercell's settings. The 4f electrons of Dy are held in the core, so any band edge, level or trapping that they would bring is left out. Unless it is said below, a deep level stays put while those edges move, so its depth changes by that edge's shift.", "At a charge of +1, its 2 nearest C (at first 1.32 to 1.37 Å away) move by up to 0.1 Å outwards and 0.1 Å inwards. At a charge of 0, with one unpaired electron and 69% of the atoms' spin on two C, one H atom nearby moves 1.1 Å towards the site, and then has 1 C at 1.08 Å. At a charge of −1, one H atom nearby moves 1.2 Å towards the site, and then has 1 C at 1.08 Å.", "By these energies the crystal can't form from H₂, N₂ and O₂ at 1000 K and 1 bar (−0.71 eV for H, −1.03 eV for N and −1.10 eV for O), so, of the growths that its competing phases allow, the one that needs the least of those gases is taken, whether or not it is the best. These energies put the crystal 102 meV per atom above its competing phases of other formulas, so it is taken as level with them, which narrows the chemical potentials' range or fixes them.", "At a charge of −1 the defect can capture a hole from the valence-band top, which frees 3.37 eV. The atoms then move, by 3.6 amu^½ Å in mass-weighted distance, and give 0.86 eV to phonons, so the emission peaks at 2.51 eV. Of that relaxation, 0.28 eV is the correction for the cell's size, mostly for the ions' polarisation beyond it. The motion and its forces are only those within the cell. By the forces that set off that motion, the phonons' mean energy is 136 meV, and so the Huang–Rhys factor is 6.3. That makes the band 0.81 eV wide at half its height in the cold, and 0.81 eV at 300 K. The two states' parabolas cross 1.8 eV up, which is the classical barrier to capture without light. Any error in HSE06's gap passes into these energies. Stiff modes rule the phonons' mean energy, and far softer ones the atoms' motion, so that Huang–Rhys factor can't be trusted. The hole is taken from its band's edge, though by this method it first traps itself in this crystal, by 0.93 eV, which would lower the zero-phonon line by as much. In our tests in GaN, this method's emission peaks were 0.15 to 0.9 eV too low.", "It didn't settle on every site, so a lower one may have been missed.", "No growth is in equilibrium with so unstable a crystal. Its own atoms' chemical potentials are on average 0.10 eV higher than those that are used, and one element's may be many times that, which would shift the formation energies, but not the levels.", "By this method, the last hole at a charge of +1 is bound hardly more deeply, if at all, than one that traps itself in the perfect crystal, which gains 0.93 eV with its self-interaction avoided. So it may belong or pass to the host, and that charge may not be stable. Only the nearest neighbours are listed, so longer bonds may be left out. HSE06 often makes so wide a gap too narrow, by a few tenths of an eV or, in the widest, by over 2 eV, so levels may lie further from one edge or both than is given, and one just inside the true gap may be missed. The edges' error also passes into the formation energies of charged states, and of those with a shallow or localised carrier."]}, "run_times": {"this_property": ["Our DFT code, r²SCAN single point, 2 runs (78 atoms): 14 s (16 k-points) and 15 s (60 k-points) on 16 vCPUs.", "Our DFT code, r²SCAN single point with band energies, 3 runs (78 atoms): from 14 s (16 k-points, bands at 5 k-points) to 19 s (30 k-points, bands at 4 k-points) on 16 vCPUs, summing to 52 s.", "Our DFT code, HSE06 single point with band energies (78 atoms, 9 k-points, bands at 1 k-point): 4.7 min on 32 vCPUs (Intel Xeon).", "Our DFT code, r²SCAN DFPT Γ-point phonons, permittivity and Born charges with their ground state (78 atoms, 16 k-points): 2.7 h on 16 vCPUs (AMD EPYC).", "pydefect, finite-size charge corrections, 15 runs: 2 to 4 s each on 4 vCPUs, summing to 40 s.", "Its runs, timed or not, include those on the perfect crystal, and any on an element, but not those behind its hull of competing phases."]}}